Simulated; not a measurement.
{"formula": "Mg2I3Br", "space_group": "C2/m", "property": "relaxed structure and formation energy", "method": {"name": "r²SCAN+rVV10", "program": "our DFT code", "known_error": "On layered crystals in our tests, it missed measured formation enthalpies by 0.08 eV per atom and volumes by 1.9% on average. Its competing phases and elements may have used any of our builds. Put on one zero, their energies agreed within 0.13 meV per atom in nine of ten, but about one magnetic run in fifty ended in another state."}, "notes": ["The values with spin–orbit coupling rest on a further run, with no atom moved. All the others leave it out. In our tests on six compounds, our DFT code and VASP differed by 0.01 eV per atom on average in the coupling's effect on the formation energy.", "The hull is built from a list of measured and predicted phases of these elements, in the same method. Most of those were relaxed by a learned potential and then loosely by DFT, which in a few left the potential's cell as it was.", "A label such as Mg1 counts that element's sites, in the structure's order.", "The formation energy is relative to hcp Mg, solid I₂ and solid Br₂.", "Our list of phases has no other structure of this formula, so none was compared.", "The gap of a halide in r²SCAN+rVV10 is typically 25 to 35% too narrow, by our tests.", "With spin–orbit coupling a gap in r²SCAN+rVV10 is usually too narrow, so it needn't be nearer the real one than the gap without."], "structure": {"cell": {"a": 17.895, "b": 4.087, "c": 14.067, "beta": 129.88}, "sites": [["Mg", "4i", 0.2497, 0, 0.1271], ["Mg", "4i", 0.2506, 0, 0.6283], ["I", "4i", 0.1242, 0, 0.1892], ["I", "4i", 0.3729, 0, 0.5537], ["I", "4i", 0.3733, 0, 0.0638], ["Br", "4i", 0.1483, 0, 0.7089]], "relaxed_in": "r²SCAN+rVV10", "before_relaxation": {"source": "a calculated one from the Alexandria database", "space_group": "C2/m", "cell": {"a": 19.588, "b": 4.133, "c": 14.24, "beta": 126.68}, "sites": [["Mg", "4i", 0.2441, 0, 0.122], ["Mg", "4i", 0.255, 0, 0.6316], ["I", "4i", 0.1336, 0, 0.1966], ["I", "4i", 0.3555, 0, 0.5379], ["I", "4i", 0.3605, 0, 0.0579], ["Br", "4i", 0.1673, 0, 0.724]]}}, "values": {"formation_energy_eV_per_atom": -1.333, "energy_above_hull_meV_per_atom": 12, "cohesive_energy_eV_per_atom": 2.91, "band_gap_eV": 3.97, "gap_is_direct": false, "least_direct_gap_eV": 4.12, "density_g_per_cm3": 4.28, "volume_Å3_per_atom": 32.89, "magnetic_order": "none", "formation_energy_with_spin_orbit_eV_per_atom": -1.318, "band_gap_with_spin_orbit_eV": 3.73, "least_direct_gap_with_spin_orbit_eV": 3.88, "dimensions_of_bonding": 2, "is_polar": false, "nearest_neighbours_Å": {"Mg–Br": 2.7, "Mg–I": 2.87}, "neighbours": {"Mg1": "2 Br at 2.73 Å and 4 I (1 at 2.87, 1 at 2.89 and 2 at 2.94 Å) [MgBr₂I₄ octahedron, angles 87 to 97°]", "Mg2": "1 Br at 2.70 Å and 5 I (2 at 2.89, 2 at 2.90 and 1 at 2.97 Å) [MgBrI₅ octahedron]", "I1": "3 Mg (1 at 2.89 and 2 at 2.90 Å)", "I2": "3 Mg (2 at 2.89 and 1 at 2.97 Å)", "I3": "3 Mg (1 at 2.87 and 2 at 2.94 Å)", "Br": "3 Mg (1 at 2.70 and 2 at 2.73 Å)"}, "lowest_mixture_of_other_formulas": [{"formula": "MgI2", "space_group": "P-3m1", "share_of_atoms": 0.75, "formation_energy_eV_per_atom": -1.223, "structure_is_from": "the Materials Project"}, {"formula": "MgBr2", "space_group": "P-3m1", "share_of_atoms": 0.25, "formation_energy_eV_per_atom": -1.71, "structure_is_from": "the Materials Project"}], "energy_above_that_mixture_meV_per_atom": 12}, "notes_on_the_results": {"notes": ["DFT reaches this structure both by itself and after a learned potential has taken the relaxation's first steps. No distortion of lower symmetry was looked for, except any that an order of spins or orbitals brings, so the crystal may be unstable against one.", "Through its 4 I and 2 Br, Mg1 shares edges with 6 Mg. Through its 5 I and 1 Br, Mg2 shares edges with 6 Mg.", "The strongest bonds, judged by their lengths, form layers, and the shortest contact between those is I–I at 4.16 Å.", "No moments survive from a start with parallel spins.", "The band gap is indirect, from the zone-boundary point k = (0, 0, 0.5) to the zone-boundary point k = (1, 0, −1). The least direct gap lies at the zone-boundary point k = (1, 0, −1). Here k is in the reciprocal axes of the conventional cell."]}, "run_times": {"relaxation_and_ground_state": ["The learned potential PET-MAD, first guess at the structure, which DFT may not use (12 atoms): 19 s on 4 vCPUs (AMD EPYC).", "Our DFT code, r²SCAN+rVV10 single point, 3 runs (12 atoms): from 16 s (20 k-points) to 34 s (24 k-points, spin-polarised) on 4 vCPUs (Intel Xeon), summing to 83 s.", "Our DFT code, r²SCAN+rVV10 relaxation, 4 runs (12 atoms): from 4 s (20 k-points, 2 steps) to 13 s (24 k-points, 6 steps) on 16 vCPUs, summing to 32 s.", "Our DFT code, r²SCAN+rVV10 single point with band energies, 2 runs (12 atoms, 36 k-points): 6 s (bands at 61 k-points) and 12 s (bands at 76 k-points) on 16 vCPUs.", "Our DFT code, r²SCAN+rVV10+SOC single point with band energies, 2 runs (12 atoms, 20 k-points): 8 s (with a search for the band edges over many further k-points) and 33 s (bands at 10 k-points) on 16 vCPUs.", "Together these used 31 vCPU-minutes."]}}